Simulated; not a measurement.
{"formula": "C8H4MnO4", "space_group": "P2/c", "property": "lattice thermal conductivity", "of": {"temperature_K": 600}, "method": {"name": "the phonons' Boltzmann equation with three-phonon, four-phonon and isotope scattering but none by spins, and wave-like tunnelling between branches, on forces from r²SCAN+rVV10", "program": "The DFT code, phono3py 4.13 and FourPhonon 1.3, with our own scripts for the force constants", "known_error": "In our tests near 300 K, some in PBEsol, crystals that were too anharmonic for this method or had imaginary modes came out at 0.3 to 4 times the measured value."}, "notes": ["The forces are those of the antiferromagnetic state that was calculated, at 0 K. Heat that the spins carry is left out, and so is their scattering of phonons. That scattering would lower the lattice's part, above all where the spins are disordered. In our test at 300 K, MnF₂, MnO and MnTe, and NiO and Fe₂O₃ with a U, came out at 0.7 to 1.4 times their measured conductivities, but Cr₂O₃ at 3.4 times.", "An element's sites are numbered in the order in which the structure lists them.", "Wavevectors q are in the reciprocal axes of the conventional cell.", "The remaining notes are on the crystal's structure and ground state.", "Without a U, the gap in r²SCAN+rVV10 of a compound with moments on an open d shell can be several times too narrow.", "r²SCAN+rVV10 can choose the wrong magnetic order, or give one to a crystal that really has none."], "caution": "Some of these results are doubtful; see the notes after them.", "values": {"conductivity_W_per_m_K": null}, "structure": {"cell": {"a": 4.643, "b": 13.312, "c": 6.166, "beta": 114.97}, "sites": [["Mn", "2e", 0, 0.0548, 0.25], ["H", "4g", 0.2707, 0.492, 0.9076], ["H", "4g", 0.4499, 0.3292, 0.4378], ["C", "4g", 0.1541, 0.4211, 0.8384], ["C", "4g", 0.1568, 0.239, 0.8396], ["C", "4g", 0.3082, 0.3308, 0.9252], ["C", "4g", 0.3441, 0.1477, 0.9603], ["O", "4g", 0.2015, 0.0697, 0.9876], ["O", "4g", 0.3598, 0.1547, 0.4576]], "relaxed_in": "r²SCAN+rVV10", "starting_structure": "a measured one from the Crystallography Open Database"}, "ground_state": {"method": "r²SCAN+rVV10", "program": "dft", "energy_above_hull_meV_per_atom": 187, "magnetic_order": "antiferromagnetic"}, "notes_on_the_results": {"notes": ["The conductivity isn't settled, since the calculation gives its phonons a mean width of 24.2% of their frequencies, counting none as over 100%, which is too wide for the method, whose limit is 8%. That width may be the method's error, since the crystal has stiff bonds, with phonons up to 3202 cm⁻¹, and where such bonds swing, as in a molecular ion, this method can overstate four-phonon scattering. Without four-phonon scattering, whose calculated rates are unsure once they are so high, the mean width would be 7.9%. The fitted force constants give no imaginary phonon.", "Much of the heat would pass by tunnelling between modes, which this method overestimates in a crystal of weakly bound layers, chains or molecules. The solution itself came to 1.16 W/(m K), as a mean over directions. That and the figures below may be far off, and count as no values. In our tests, crystals that were too anharmonic mostly came out at 0.4 to 0.9 times their measured conductivities, but CuI at 4 times. The force constants were fitted to the forces in 36 randomly displaced supercells, with Born charges found by perturbation theory with PBEsol+U, on the crystal as relaxed in that, with a U of 3.9 eV on Mn.", "By direction, the solution came to 1.03 W/(m K) along a, 1.49 along b and 0.46 along c, and its principal values are 0.33, 1.49 and 1.65. The lowest lies 18° from c. The lowest isn't settled, since much of it is tunnelling between modes, which this method overestimates across weakly bound layers or chains.", "The heat capacity is 2.79 MJ/(m³ K). In displacements as large as classical thermal motion's, the cubic forces are 16% of the harmonic ones. The strongest bonds set that figure, which says little of a loosely held atom. Over all the modes, most of which carry little heat, the phonons' widths are on average 24.2% of their frequencies, and would be 7.9% without four-phonon scattering. Four-phonon collisions make 46% of the scattering of those that carry the heat.", "Half of the heat is carried by phonons below 89 cm⁻¹, and nine tenths below 653, in a spectrum that reaches 3202 and whose widest gap runs from 1647 to 3170. Half is carried by free paths of over 0.43 nm, in modes that hold 2.4% of the heat capacity. Half is carried by phonons that are faster than 1.9 km/s, and half by those that live longer than 0.24 ps. These medians follow whichever modes still carry the heat, so more scattering can raise them.", "By frequency, in steps of 200 cm⁻¹ from zero, the shares of the heat are 73, 16, 1, 1, 1, 1 and 2%, with 4% above 1400. By branch, counted from the lowest at each wavevector, the first 6 carry 10, 15, 6, 6, 14 and 5%, and the other 96 together 45%.", "These are the 8 modes with the largest shares of the heat on this mesh of 147 wavevectors, each with its number of equivalent wavevectors, its frequency, speed and lifetime, and their joint share: branch 2 at q = (0, 1/3, 1/7), ×4, 31 cm⁻¹, 3.2 km/s, 0.90 ps, 3.3%; branch 4 at q = (1/7, 0, −1/7), ×2, 48 cm⁻¹, 3.7 km/s, 0.86 ps, 3.0%; branch 2 at q = (1/7, 1/3, 0), ×4, 33 cm⁻¹, 2.8 km/s, 0.82 ps, 2.5%; branch 2 at q = (0, 1/3, 0), ×2, 25 cm⁻¹, 1.9 km/s, 3.1 ps, 2.5%; branch 2 at q = (0, 0, 1/7), ×2, 25 cm⁻¹, 3.1 km/s, 1.1 ps, 2.0%; branch 5 at q = (0, 0, 2/7), ×2, 86 cm⁻¹, 4.5 km/s, 0.62 ps, 1.9%; branch 1 at q = (0, 0, 1/7), ×2, 22 cm⁻¹, 3.3 km/s, 0.89 ps, 1.9%; branch 5 at q = (1/7, 1/3, −2/7), ×4, 69 cm⁻¹, 3.3 km/s, 0.49 ps, 1.7%. The modes nearest Γ also stand for the longer waves that the mesh misses, so their shares, and those of the lowest frequencies, depend on the mesh. The four-phonon rates are sampled at random, so the lifetime and share of a mode that is scattered mostly that way can be far off.", "It would be 20% higher without four-phonon scattering, the same with one isotope of each element, and the same by relaxation times, which treat every collision as resisting the flow. Tunnelling between modes gives 88% of it, or 1.0 W/(m K), which is left out of the shares of the heat above. In grains of 100 nm, whose walls scatter every phonon, it is 1.16 W/(m K), or 100% as much. That includes 1.0 W/(m K) of tunnelling, which was calculated again with the walls' scattering added to the modes' widths. Of the heat in those grains, tunnelling aside, half is carried below 89 cm⁻¹ and nine tenths below 655, and the lowest three branches carry 30%. Tunnelling isn't calculated again for the mean values without four-phonon scattering and with one isotope of each element, but is held at 1.0 W/(m K).", "By the fitted force constants, the lowest optical mode at Γ is 30 cm⁻¹, moving the atoms mostly along c, with 65% of its kinetic energy on C (48% on C1 and 14% on C3) and 17% on O (11% on O2); and the lowest mode of the waves that double the cell, at q = (0, 1/2, 0), is 13 cm⁻¹, moving the atoms mostly along c, with 41% of its kinetic energy on O (21% on O2 and 19% on O1), 33% on Mn and 25% on C (14% on C4). Under 40 cm⁻¹ the fit can be off by tens of cm⁻¹, and can hide a weak instability. A mode can be low because its atoms are heavy, so these shares needn't show which atom is held most loosely.", "At 600 K its phonons are strongly damped. Heat then also shifts their frequencies, which is left out, and can change the value by a third or more. The widths and the four-phonon share may be too high, and the conductivity too low, since the crystal has stiff bonds, with phonons up to 3202 cm⁻¹, and where such bonds swing, as in a molecular ion, this method can overstate four-phonon scattering. Hydrogen's zero-point motion is large, and its effect on the force constants is left out. In our test, r²SCAN gave LiH 1.5 times its measured conductivity, and NaH 3 times a pressed pellet's.", "In its harmonic spectrum, by frozen waves, a mode at Γ or on the zone's boundary is too soft, beside the calculation's noise, to be sure of its frequency or that it's real."]}, "run_times": {"this_property": ["Drawing of randomly displaced supercells: 7 s on 4 vCPUs (AMD EPYC).", "r²SCAN+rVV10 single point, 40 runs (spin-polarised): from 26 s (340 atoms, 1 k-point) to 3.4 min (340 atoms, 2×2×2 k-mesh) on 16 vCPUs, summing to 44 min.", "PBEsol+U single point (68 atoms, 20 k-points, spin-polarised): 14 s on 16 vCPUs (AMD EPYC).", "PBEsol+U relaxation, 3 runs (68 atoms, spin-polarised): from 16 s (12 k-points, 2 steps) to 49 s (20 k-points, 15 steps) on 16 vCPUs (AMD EPYC), summing to 94 s.", "PBEsol+U single point with band energies, 2 runs (68 atoms, 60 k-points, spin-polarised): 50 s (bands at 35 k-points) and 73 s (bands at 80 k-points) on 16 vCPUs (AMD EPYC).", "PBEsol+U DFPT permittivity and Born charges with their ground state (68 atoms, 24 k-points, further k-points of its own for the field's response, spin-polarised): 81 s on 16 vCPUs (AMD EPYC).", "phono3py and FourPhonon, phonon Boltzmann transport with three-phonon scattering and randomly sampled four-phonon processes, after a fit of force constants to given forces (34 atoms, 147 three-phonon q-points): 11 min on 16 vCPUs (AMD EPYC).", "Together these used 16 vCPU-hours."]}}